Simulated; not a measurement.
{"formula": "Sr5Ru2N6", "space_group": "C2/c", "property": "Mössbauer parameters", "of": {"nucleus": "99Ru"}, "method": {"name": "r²SCAN", "program": "dft", "known_error": "In our tests its isomer shifts missed 11 measured ones by 0.06 mm/s on average, of a range of 1.9."}, "notes": ["The parameters are for atoms at rest. Velocities are for the γ ray of 89.4 keV. The coupling is eQVzz, for the excited level's tabulated quadrupole moment Q of +231 mb (Stone, IAEA, INDC(NDS)-0833, 2021).", "The isomer shift is against Ru metal, from the density at the nucleus by a straight line that is fitted to the measured shifts of 11 sites. Four of those are complex ions, which we calculated in salts of our own choice. We haven't compared this nucleus's calculated couplings with measured ones.", "Where the asymmetry is near 1, the signs and Vzz's axis say little."], "caution": "The crystal's structure or ground state is in some doubt; see the notes after the results.", "values": {"sites": {"Ru": {"isomer_shift_mm_per_s": 0.2, "quadrupole_coupling_mm_per_s": -0.42, "Vzz_1e21_V_per_m2": -5.4, "asymmetry": 0.92, "Vzz_axis": "at 63° to its shortest bond (to N)"}}}, "structure": {"cell": {"a": 10.433, "b": 6.838, "c": 13.194, "beta": 102.59}, "sites": [["Sr", "4e", 0, 0.1167, 0.25], ["Sr", "8f", 0.0626, 0.2381, 0.9985], ["Sr", "8f", 0.1585, 0.4018, 0.7171], ["Ru", "8f", 0.2316, 0.3993, 0.4424], ["N", "8f", 0.0563, 0.4511, 0.3764], ["N", "8f", 0.1475, 0.0453, 0.6424], ["N", "8f", 0.2073, 0.0372, 0.4208]], "relaxed_in": "r²SCAN", "starting_structure": "a calculated one from the Materials Project"}, "ground_state": {"method": "r²SCAN", "program": "dft", "energy_above_hull_meV_per_atom": 58, "magnetic_order": "none"}, "notes_on_the_results": {"notes": ["By Löwdin's projections, Ru's d orbitals hold 6.69 electrons, and dxy + dx²−y² − (dxz + dyz)/2 − dz² is −0.60, with z along the axis of Vzz. These counts move charge from anions to cations, so they compare only between sites with like neighbours, and to about 0.03 electron. A positive imbalance makes Vzz more positive, but uneven p orbitals, which aren't counted, often outweigh it.", "The remaining notes are on the crystal's structure and ground state.", "Started from a learned potential's guess instead, DFT relaxes the crystal into another form, with space group C2/c and 17.33 Å³ per atom, which is 25 meV per atom lower.", "Another structure of this formula, one from the Materials Project in space group C2/c too but with its atoms arranged differently, lies 24 meV per atom below the crystal."]}, "run_times": {"this_property": ["r²SCAN single point with electric field gradients, 2 runs (26 atoms): 13 s (120 k-points) and 30 s (240 k-points) on 16 vCPUs.", "r²SCAN single point (26 atoms, 192 k-points): 33 s on 16 vCPUs (AMD EPYC).", "Together these used 20 vCPU-minutes."]}}